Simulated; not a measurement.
{"formula": "NdMn12", "space_group": "I-4m2", "property": "magnetic moments under pressure", "method": {"name": "r²SCAN, from cells of slightly less and more volume with the shape and atoms relaxed, at 0 K", "program": "our DFT code", "known_error": "In our tests of r²SCAN on three strongly magnetic metals, the net moment's fall with pressure was within 12% of the measured one in two of them, but three times too small in YFe₂, and in 29 crystals whose d ln m/d ln V was 1 or more, another meta-GGA found no magnetic order in half, and typically differed by a factor of two in the rest; none of those tests used our PAW files with 4f in the core."}, "notes": ["r²SCAN can give V, Cr or Mn moments that are too large, or that the real metal lacks, and may then make it far too soft. In one test, on ten metals in which a third or more of the atoms were of those elements and had at least 1 μB, three bulk moduli were 24 to 43% below the measured ones, and the rest within 18%.", "The remaining notes are on the crystal's structure and ground state.", "Nd is calculated as trivalent, with its 4f electrons held in the core, so their moment and levels are left out. Its PAW file is pslibrary's, regenerated with an added f projector that was set by agreement with VASP.", "r²SCAN can give a metal moments that are too large, or that the real one lacks, and can choose the wrong order.", "r²SCAN's large moments on Mn made several metals' volumes over 5% too large in our tests."], "caution": "The crystal's structure or ground state is in some doubt; see the notes after the results.", "values": {"log_moment_slope_with_log_volume": 0.67, "hydrostatic_bulk_modulus_GPa": 64.5}, "structure": {"cell": {"a": 9.167, "c": 5.069}, "sites": [["Nd", "2a", 0, 0, 0], ["Mn", "8h", 0.2455, 0.7455, 0.25], ["Mn", "8i", 0.2306, 0, 0.528], ["Mn", "8i", 0.3533, 0, 0.0384]], "relaxed_in": "r²SCAN", "starting_structure": "a measured one from the Crystallography Open Database"}, "ground_state": {"method": "r²SCAN", "program": "our DFT code", "energy_above_hull_meV_per_atom": 9, "magnetic_order_without_4f_moments": "antiferromagnetic", "kind_of_order_is_decided_in_this_method": false}, "notes_on_the_results": {"notes": ["With 2% less and more volume (steps of 0.02 in ln V), and the shape and atoms relaxed, in the same magnetic order, the pressure changes by +1.33 and −1.25 GPa, which is a bulk modulus of 64.5 GPa. Each 1% of volume changes a by 0.32% and c by 0.35%.", "The integral of the spin density's size, which is 3.70 μB per atom, changes by −1.38% when squeezed and by +1.32% when stretched, so d ln m/d ln V is 0.67.", "The remaining notes are on the crystal's structure and ground state.", "Its volume ends 18% larger than in the measured structure from which it began, which is beyond the usual error.", "The crystal's relaxation began in space group I4/mmm with 13 atoms in the primitive cell, and didn't keep that symmetry.", "The magnetic order is undecided, since the runs disagree on how the lowest states rank.", "Against the structure on which the magnetic orders were first compared, the lowest one's relaxation strains the crystal by up to 1.8% and shifts atoms by up to 0.20 Å."]}, "run_times": {"this_property": ["Our DFT code, r²SCAN relaxation in a fixed cell, 5 runs (26 atoms, 250 k-points, spin-polarised): from 2.1 min (1 step) to 4.5 min (5 steps) on 16 vCPUs (AMD EPYC), summing to 16 min."]}}